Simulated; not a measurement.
{"formula": "HfFe2", "space_group": "P6_3/mmc", "property": "electric field gradients and quadrupole couplings", "method": {"name": "r²SCAN", "program": "dft", "known_error": "In our tests on 74 crystals, none a known magnet or with a U, 83 quadrupole couplings lay typically 10% from the measured ones, but small ones can be far off, and in four salts with nearly degenerate d orbitals Fe's Mössbauer splittings were mostly 1.6 to 3 times too large."}, "notes": ["The gradients are for atoms at rest. Vzz is the tensor's principal value of largest size. A coupling is the size of eQVzz/h, for the isotope's tabulated quadrupole moment Q (Stone, IAEA, INDC(NDS)-0833, 2021). A site's number counts its element's sites in the structure's order.", "Spin–orbit coupling is left out, which can move the gradients at and beside Hf. In our tests it moved some heavy elements' by next to nothing, and Bi's in Bi₂Se₃ by over half.", "The gradients are those of the magnetic state, whose order, uneven filling of the orbitals or slight distortion can give a site a gradient or an asymmetry that the structure's symmetry forbids. Where it makes a site's atoms differ, the largest is given. An NQR line leaves out the hyperfine field of that order, which would split it.", "The remaining notes are on the crystal's structure and ground state.", "r²SCAN puts the magnetic metals Cr, Fe and Co too low in energy beside many of their compounds, so one that has been made can seem unstable, most of all where that element is among its competing phases.", "r²SCAN can give a metal moments that are too large, or that the real one lacks, and can choose the wrong order."], "caution": "Some of these results are doubtful; see the notes after them.", "structure": {"cell": {"a": 4.978, "c": 16.24}, "sites": [["Hf", "4e", 0, 0, 0.0941], ["Hf", "4f", "1/3", "2/3", 0.1561], ["Fe", "4f", "1/3", "2/3", 0.6243], ["Fe", "6g", 0.5, 0, 0], ["Fe", "6h", 0.8342, 0.6684, 0.25]], "relaxed_in": "r²SCAN", "starting_structure": "a calculated one from the Materials Project"}, "values": {"sites": {"Hf1": {"Vzz_1e21_V_per_m2": -1.42, "asymmetry": 0.0, "Vzz_axis": "along c (towards a neighbouring Hf)", "isotope": "177Hf", "quadrupole_coupling_size_MHz": 116, "highest_NQR_line_MHz": 24.8}, "Hf2": {"Vzz_1e21_V_per_m2": 0.58, "asymmetry": 0.0, "Vzz_axis": "along c (towards a neighbouring Hf)", "isotope": "177Hf", "quadrupole_coupling_size_MHz": 47.1, "highest_NQR_line_MHz": 10.1}, "Fe1": {"Vzz_1e21_V_per_m2": -5.57, "asymmetry": 0.0}, "Fe2": {"Vzz_1e21_V_per_m2": -5.25, "asymmetry": 0.01}, "Fe3": {"Vzz_1e21_V_per_m2": -4.68, "asymmetry": 0.39}}}, "ground_state": {"method": "r²SCAN", "program": "dft", "energy_above_hull_meV_per_atom": 8, "magnetic_order": "ferrimagnetic"}, "notes_on_the_results": {"notes": ["At Fe1, Fe2 and Fe3, a coarser mesh of k-points may change the gradient by up to a quarter, or by 0.04 × 10²¹ V/m² where it is small.", "The remaining notes are on the crystal's structure and ground state.", "The crystal lies 8 meV per atom above another structure of this formula, one from the Materials Project in space group Fd-3m."]}, "run_times": {"this_property": ["r²SCAN single point with electric field gradients, 2 runs (24 atoms, spin-polarised): 68 s (300 k-points) and 3.2 min (676 k-points) on 16 vCPUs (Intel Xeon)."]}}